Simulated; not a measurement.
{"formula": "Ba3Sc2F12", "space_group": "P4/mbm", "property": "spin–orbit splittings at the band edges", "method": {"name": "r²SCAN with spin–orbit coupling", "program": "dft", "known_error": "In our tests on 11 semiconductors with no atom heavier than tellurium, r²SCAN's split-off energies were typically 5% under the measured ones (in Carrier and Wei, arXiv:cond-mat/0403409), while its gaps are usually too narrow, and its spin splittings have had only one test against measurement (Sakano et al., arXiv:1205.3005)."}, "notes": ["The bands, and so the gap, were made self-consistent with spin–orbit coupling, with no atom moved.", "The crystal has an inversion, which with time reversal keeps every level twofold, so no band's spins are split.", "The remaining notes are on the crystal's structure and ground state.", "The gap of a halide in r²SCAN is typically 25 to 35% too narrow, by our tests."], "structure": {"cell": {"a": 9.49, "c": 5.575}, "sites": [["Ba", "2a", 0, 0, 0], ["Ba", "4h", 0.1792, 0.6792, 0.5], ["Sc", "4g", 0.3681, 0.8681, 0], ["F", "4f", 0, 0.5, 0.2177], ["F", "4g", 0.2124, 0.7124, 0], ["F", "16l", 0.0567, 0.2298, 0.2527]], "relaxed_in": "r²SCAN", "starting_structure": "a calculated one from the Materials Cloud three-dimensional crystals database, as copied in the data set Massive Atomic Diversity"}, "values": {"r²SCAN_gap_without_the_coupling_eV": 6.85, "r²SCAN_gap_with_the_coupling_eV": 6.84, "valence_top_at": "Γ", "conduction_bottom_at": "Γ", "valence_spin_splitting_meV": 0, "valence_spin_splitting_coefficient_α_eV_Å": 0, "conduction_spin_splitting_meV": 0, "conduction_spin_splitting_coefficient_α_eV_Å": 0}, "ground_state": {"method": "r²SCAN", "program": "dft", "energy_above_hull_meV_per_atom": 0, "magnetic_order": "none"}, "notes_on_the_results": {"notes": ["Without the coupling, neither edge is a threefold level that lies clear of the other bands, so no split-off energy is given."]}, "run_times": {"this_property": ["r²SCAN+SOC single point with band energies (34 atoms, 16 k-points, with a search for the band edges over many further k-points): 32 s on 16 vCPUs (AMD EPYC)."]}}